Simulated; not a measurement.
{"formula": "SrCaMgF6", "space_group": "P-31c", "property": "electric field gradients and quadrupole couplings", "method": {"name": "r²SCAN", "program": "dft", "known_error": "In our tests on 74 crystals, 83 quadrupole couplings of various elements lay typically 10% from the measured ones, and within 25% four times in five, though small ones can be far off."}, "notes": ["The gradients are for atoms at rest. Vzz is the tensor's principal value of largest size. A coupling is the size of eQVzz/h, for the isotope's tabulated quadrupole moment Q (Stone, IAEA, INDC(NDS)-0833, 2021).", "The remaining notes are on the crystal's structure and ground state.", "The gap of a halide in r²SCAN is typically 25 to 35% too narrow, by our tests."], "caution": "Some of these results are doubtful; see the notes after them.", "structure": {"cell": {"a": 5.596, "c": 10.064}, "sites": [["Sr", "2b", 0, 0, 0], ["Ca", "2c", "1/3", "2/3", 0.25], ["Mg", "2d", "2/3", "1/3", 0.25], ["F", "12i", 0.0335, 0.372, 0.6405]], "relaxed_in": "r²SCAN", "starting_structure": "a calculated one from the Alexandria database"}, "values": {"sites": {"Sr": {"Vzz_1e21_V_per_m2": 0.08, "asymmetry": 0.0, "isotope": "87Sr", "quadrupole_coupling_size_MHz": 0.588, "highest_NQR_line_MHz": 0.098}, "Ca": {"Vzz_1e21_V_per_m2": 2.83, "asymmetry": 0.0, "isotope": "43Ca", "quadrupole_coupling_size_MHz": 2.79, "highest_NQR_line_MHz": 0.597}, "Mg": {"Vzz_1e21_V_per_m2": 0.25, "asymmetry": 0.0, "Vzz_axis": "along c", "isotope": "25Mg", "quadrupole_coupling_size_MHz": 1.22, "highest_NQR_line_MHz": 0.365}, "F": {"Vzz_1e21_V_per_m2": 2.34, "asymmetry": 0.98}}}, "ground_state": {"method": "r²SCAN", "program": "dft", "energy_above_hull_meV_per_atom": 79, "magnetic_order": "none"}, "notes_on_the_results": {"notes": ["Where the asymmetry is near 1, Vzz's sign and axis say little."]}, "run_times": {"this_property": ["r²SCAN single point with electric field gradients (18 atoms, 196 k-points): 13 s on 4 vCPUs (AMD EPYC)."]}}